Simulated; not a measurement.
{"material": "amorphous SiO₂/largely crystalline HfO₂ with an oxide layer of 50% Lu and 50% Pa", "family": "dipole layers between amorphous silica and largely crystalline hafnia", "design": {"dopant": "Lu", "codopant": "Pa", "share": 50}, "added_cations_1e14_per_cm2": {"Lu": 3.63, "Pa": 3.63}, "method": "Learned potentials made this structure. NEP89 quenched the two films, and PET-MAD relaxed them, and then, with every mass set to 25 u, melted the middle of the stack at 5000 K, held it at 3200 K for 4.5 ps, cooled it to 1400 K in 9 ps and then to 100 K, and relaxed it. r²SCAN at 500 eV (PAW, Γ point, dipole correction) then relaxed it for up to 12 steps, towards 0.12 eV/Å. Atoms tagged 0 stayed where the potentials put them, and those tagged 2 moved as one body. The undoped stacks' and crystalline oxides' values were calculated beforehand in the DFT code, with the same PAW files. A threshold shift is the vacuum step of a blank, which is the same stack with a layer of HfO₂, less this stack's.", "check_against_measurements": "This method missed its check: for six elements, differences between mean shifts were 0.32 V off, where 0.25 was allowed and predicting no change gives 0.44. That supports a large change's direction, and not its size. The other quantities are unchecked. No measured shift was compared for Lu. No measured shift was compared for Pa.", "limits": "There is no silicon channel, gate metal or fixed charge, and the layer was put at the interface by hand. The potentials have no explicit long-range electrostatics. PET-MAD's energies favour large dipoles more than r²SCAN's do, so it probably exaggerates differences between layers. The slab's free faces can set its gap. The melt's height is fixed by an assumed volume for each oxide, which the added thickness mostly repeats.", "note": "This is one small glass. Its step scatters from glass to glass by 0.6 to 1.2 V, depending on the layer, so only the mean of many is a prediction. A state's shares are as the DFT code divides it among the atoms, and another division would give other shares.", "zero_of_the_shifts": "The blank only adds HfO₂ to HfO₂, which should shift nothing, yet its vacuum step lies 0.26 ± 0.05 V from that of the stack with no layer, for an unknown cause. So the zero of these shifts is unsure by about that much, and those from the blank were mostly more negative than the measured ones.", "threshold_shift_of_all_cells_V": {"mean": 0.011, "standard_error": 0.061, "cells": 128, "mean_from_the_stack_with_no_layer": 0.276}, "r2SCAN": {"vacuum_step_hafnia_less_silica_eV": -1.083, "slab_gap_eV": 2.463, "highest_filled_state_shares": {"O": 0.93, "Si": 0.07, "Hf": 0.0, "Pa": 0.0, "Lu": 0.0}, "lowest_empty_state_shares": {"O": 0.1, "Si": 0.0, "Hf": 0.01, "Pa": 0.88, "Lu": 0.0}, "threshold_shift_V": -0.779, "largest_force_left_eV_per_angstrom": 0.097, "dopants": {"Lu": {"effective_coordination_number": 5.48, "oxygen_bond_angstrom": 2.234, "share_of_its_oxygens_on_Si": 0.5, "share_of_its_oxygens_on_Hf": 0.44}, "Pa": {"effective_coordination_number": 5.22, "oxygen_bond_angstrom": 2.171, "share_of_its_oxygens_on_Si": 0.25, "share_of_its_oxygens_on_Hf": 0.7}}, "Si_O_Si_bridges": 41, "oxygens_on_one_Si": 13, "O_O_bonds": 0}, "structure_from_the_learned_potentials": {"cell_angstrom": [10.5, 10.5, 29.0], "elements": "O O O O Si O Si O O O O O Si O O Si Si Si O Si Si O O O Si O Si O O Si O O O Si O O O O O Si Si O O Si O O O O O Si Si O O O O O O Si Si O Si O O O Si Si O O Si O O Si O Hf Hf O O O O O O O O O O O O Hf O O Hf Hf O O O Hf Hf O O Hf O Hf Hf O Hf Hf Hf Hf O O Hf O Hf O O O O O O O O O O Hf O O O O Hf Hf Hf Hf O O O O Hf O Hf O O Hf O O O O Pa O O O Pa Lu O O Lu O O O O O O O Pa O Pa Lu O Lu", "tags": "010011110010000101000110111100010010000011101100100010111111000110101101212112222211122112221222111211121121112222121111211121222112122222212111111111111111111111111111", "positions_angstrom": [[7.958, 3.794, 7.454], [6.313, 8.753, 9.841], [5.118, 6.359, 5.154], [9.864, 5.05, 5.903], [2.869, 9.688, 9.385], [0.939, 2.878, 9.663], [2.448, 5.245, 10.385], [5.276, 7.629, 11.906], [9.252, 0.925, 7.605], [0.346, 1.408, 5.472], [2.308, 4.574, 11.81], [6.62, 9.999, 7.468], [1.799, 3.466, 8.416], [5.679, 4.941, 7.243], [5.818, 0.955, 5.295], [8.725, 5.443, 11.392], [1.825, 1.175, 6.15], [3.428, 7.621, 14.51], [1.164, 7.209, 6.361], [4.845, 2.131, 5.845], [5.746, 4.946, 5.61], [6.213, 3.594, 9.511], [7.768, 2.744, 11.462], [1.703, 10.051, 6.155], [1.121, 1.592, 10.614], [7.873, 6.201, 15.115], [3.726, 7.55, 11.54], [3.568, 6.43, 10.422], [5.318, 7.782, 7.483], [0.31, 5.913, 6.935], [3.46, 8.271, 5.809], [7.02, 8.916, 17.974], [8.858, 8.914, 8.634], [5.643, 9.071, 8.417], [1.982, 7.84, 15.317], [2.117, 8.838, 8.234], [7.311, 4.863, 5.145], [4.976, 3.59, 5.094], [1.847, 2.175, 7.438], [2.095, 8.552, 6.635], [10.034, 6.166, 9.557], [4.278, 6.469, 15.17], [7.854, 0.754, 9.781], [9.296, 1.217, 5.976], [7.36, 9.142, 14.872], [3.021, 4.166, 9.241], [4.357, 10.012, 8.735], [9.771, 6.56, 7.96], [7.738, 8.411, 12.238], [6.4, 3.652, 7.926], [5.002, 7.804, 5.883], [8.697, 2.614, 5.4], [9.298, 6.906, 10.844], [8.28, 0.032, 5.426], [0.578, 9.165, 13.326], [5.688, 10.137, 12.119], [1.121, 6.082, 9.886], [8.491, 10.378, 8.579], [6.362, 8.762, 11.494], [7.096, 5.216, 11.436], [6.719, 10.214, 5.83], [3.318, 1.574, 5.572], [5.481, 2.404, 7.356], [9.328, 4.724, 10.019], [8.486, 1.306, 11.186], [8.514, 4.124, 5.957], [1.896, 0.423, 9.737], [6.064, 8.851, 5.206], [6.489, 3.73, 11.081], [3.106, 8.993, 10.896], [1.253, 4.799, 7.667], [0.914, 9.02, 14.956], [6.231, 2.469, 22.083], [8.381, 9.014, 19.726], [7.695, 2.467, 23.475], [1.86, 9.663, 18.185], [6.667, 2.499, 18.499], [0.978, 5.969, 22.086], [0.978, 9.474, 22.083], [0.98, 2.472, 22.092], [8.953, 9.482, 21.885], [3.742, 7.723, 23.842], [3.999, 2.806, 17.717], [6.316, 4.003, 15.887], [6.42, 5.852, 17.583], [6.548, 4.215, 23.905], [3.705, 9.484, 21.886], [0.893, 2.447, 19.31], [1.652, 10.476, 15.204], [3.74, 4.221, 23.852], [5.118, 7.718, 22.376], [7.7, 5.966, 23.474], [3.983, 5.831, 18.444], [1.303, 7.722, 23.895], [8.956, 2.47, 21.893], [5.112, 0.72, 22.375], [6.181, 0.429, 18.074], [2.343, 7.926, 20.001], [4.963, 0.818, 20.18], [10.362, 0.722, 22.377], [8.87, 3.437, 15.817], [8.941, 9.392, 13.529], [4.064, 2.606, 19.665], [6.553, 7.717, 23.901], [5.936, 6.039, 19.54], [3.328, 9.791, 19.633], [7.7, 9.471, 23.472], [7.678, 4.108, 17.455], [9.535, 8.897, 18.108], [6.901, 2.11, 14.087], [2.45, 5.969, 23.472], [6.227, 9.469, 22.086], [2.449, 2.471, 23.48], [8.988, 4.221, 23.849], [10.138, 1.104, 20.193], [1.296, 0.719, 23.904], [9.335, 2.711, 18.271], [2.351, 3.841, 19.837], [8.985, 5.866, 17.664], [7.584, 0.387, 19.717], [8.987, 0.719, 23.85], [1.146, 2.033, 17.297], [5.017, 7.6, 20.304], [9.39, 5.796, 19.666], [6.545, 0.72, 23.901], [5.288, 0.795, 16.15], [3.738, 0.722, 23.848], [1.299, 4.223, 23.907], [10.365, 7.722, 22.373], [8.277, 2.299, 19.905], [0.847, 8.097, 18.61], [10.364, 4.219, 22.381], [7.693, 7.139, 19.824], [8.955, 5.972, 21.889], [8.992, 7.723, 23.842], [3.707, 5.967, 21.889], [2.449, 9.474, 23.47], [3.705, 2.474, 21.894], [5.112, 4.216, 22.38], [2.916, 7.387, 12.932], [6.229, 5.965, 22.09], [2.728, 5.881, 19.896], [10.108, 7.789, 20.273], [10.101, 1.222, 11.01], [5.303, 3.503, 12.125], [9.923, 8.648, 15.489], [5.798, 0.216, 14.216], [2.019, 1.648, 11.978], [8.214, 0.393, 12.459], [3.866, 1.212, 13.869], [7.603, 4.017, 14.163], [3.369, 3.239, 12.988], [7.736, 4.496, 19.604], [2.458, 1.214, 19.726], [3.136, 1.616, 16.133], [4.536, 9.825, 18.154], [0.955, 6.054, 18.837], [9.141, 4.895, 12.862], [10.237, 4.038, 20.299], [7.909, 0.691, 16.873], [5.054, 4.311, 20.312], [9.555, 0.676, 14.552], [9.753, 1.281, 16.417], [3.258, 3.504, 15.116], [7.898, 7.589, 16.544], [2.528, 10.289, 13.012], [4.083, 9.12, 14.32], [4.373, 4.806, 16.489]]}, "structure_after_r2SCAN": {"cell_angstrom": [10.5, 10.5, 29.0], "elements": "O O O O Si O Si O O O O O Si O O Si Si Si O Si Si O O O Si O Si O O Si O O O Si O O O O O Si Si O O Si O O O O O Si Si O O O O O O Si Si O Si O O O Si Si O O Si O O Si O Hf Hf O O O O O O O O O O O O Hf O O Hf Hf O O O Hf Hf O O Hf O Hf Hf O Hf Hf Hf Hf O O Hf O Hf O O O O O O O O O O Hf O O O O Hf Hf Hf Hf O O O O Hf O Hf O O Hf O O O O Pa O O O Pa Lu O O Lu O O O O O O O Pa O Pa Lu O Lu", "tags": "010011110010000101000110111100010010000011101100100010111111000110101101212112222211122112221222111211121121112222121111211121222112122222212111111111111111111111111111", "positions_angstrom": [[7.958, 3.794, 7.454], [6.331, 8.736, 9.812], [5.118, 6.359, 5.154], [9.864, 5.05, 5.903], [2.873, 9.697, 9.363], [0.93, 2.878, 9.653], [2.503, 5.304, 10.322], [5.347, 7.649, 11.9], [9.252, 0.925, 7.605], [0.346, 1.408, 5.472], [2.302, 4.653, 11.744], [6.62, 9.999, 7.468], [1.799, 3.466, 8.416], [5.679, 4.941, 7.243], [5.818, 0.955, 5.295], [8.806, 5.504, 11.335], [1.825, 1.175, 6.15], [3.503, 7.781, 14.417], [1.164, 7.209, 6.361], [4.845, 2.131, 5.845], [5.746, 4.946, 5.61], [6.134, 3.652, 9.49], [7.792, 2.836, 11.29], [1.703, 10.051, 6.155], [1.096, 1.591, 10.599], [7.724, 6.516, 14.945], [3.801, 7.573, 11.491], [3.675, 6.436, 10.382], [5.318, 7.782, 7.483], [0.31, 5.913, 6.935], [3.46, 8.271, 5.809], [6.871, 9.373, 17.838], [8.858, 8.914, 8.634], [5.643, 9.071, 8.417], [2.048, 7.992, 15.221], [2.117, 8.838, 8.234], [7.311, 4.863, 5.145], [4.976, 3.59, 5.094], [1.847, 2.175, 7.438], [2.095, 8.552, 6.635], [10.118, 6.226, 9.538], [4.289, 6.542, 14.986], [7.813, 0.75, 9.746], [9.296, 1.217, 5.976], [7.454, 9.423, 14.751], [3.034, 4.178, 9.209], [4.357, 10.012, 8.735], [9.771, 6.56, 7.96], [7.808, 8.547, 12.142], [6.4, 3.652, 7.926], [5.002, 7.804, 5.883], [8.697, 2.614, 5.4], [9.386, 6.965, 10.819], [8.28, 0.032, 5.426], [0.65, 9.277, 13.156], [5.656, 10.196, 11.992], [1.217, 6.189, 9.807], [8.472, 10.371, 8.558], [6.387, 8.821, 11.455], [7.165, 5.308, 11.34], [6.719, 10.214, 5.83], [3.318, 1.574, 5.572], [5.481, 2.404, 7.356], [9.443, 4.77, 10.002], [8.451, 1.37, 11.118], [8.514, 4.124, 5.957], [1.9, 0.423, 9.747], [6.064, 8.851, 5.206], [6.511, 3.827, 11.023], [3.167, 8.99, 10.834], [1.253, 4.799, 7.667], [0.975, 9.152, 14.789], [6.158, 2.864, 21.825], [8.299, 9.432, 19.484], [7.623, 2.861, 23.218], [1.701, 10.084, 17.979], [6.667, 2.905, 18.258], [0.905, 6.364, 21.828], [0.906, 9.868, 21.825], [0.908, 2.867, 21.835], [8.881, 9.877, 21.627], [3.669, 8.118, 23.584], [3.986, 3.002, 17.529], [6.187, 4.338, 15.77], [6.462, 6.338, 17.367], [6.475, 4.609, 23.647], [3.632, 9.878, 21.629], [0.851, 2.828, 19.04], [1.768, 10.572, 15.004], [3.668, 4.616, 23.595], [5.045, 8.112, 22.118], [7.628, 6.361, 23.217], [3.949, 6.152, 18.15], [1.23, 8.116, 23.637], [8.884, 2.865, 21.636], [5.039, 1.114, 22.117], [6.152, 0.848, 17.85], [2.32, 8.302, 19.666], [4.914, 1.157, 19.92], [10.289, 1.117, 22.12], [8.747, 3.908, 15.581], [9.042, 9.548, 13.404], [4.006, 2.969, 19.469], [6.481, 8.112, 23.643], [5.902, 6.436, 19.296], [3.223, 10.209, 19.356], [7.628, 9.865, 23.214], [7.631, 4.531, 17.245], [9.396, 9.135, 17.824], [7.032, 2.479, 13.957], [2.378, 6.364, 23.214], [6.155, 9.863, 21.828], [2.376, 2.865, 23.222], [8.915, 4.616, 23.591], [10.077, 1.509, 19.932], [1.224, 1.114, 23.646], [9.327, 3.163, 17.984], [2.302, 4.216, 19.536], [8.999, 6.241, 17.437], [7.538, 0.816, 19.524], [8.915, 1.113, 23.592], [1.122, 2.289, 17.071], [4.942, 7.978, 20.03], [9.359, 6.192, 19.442], [6.472, 1.114, 23.643], [5.462, 1.134, 15.878], [3.666, 1.117, 23.591], [1.227, 4.618, 23.649], [10.293, 8.117, 22.115], [8.27, 2.704, 19.646], [0.776, 8.448, 18.324], [10.292, 4.613, 22.123], [7.652, 7.542, 19.578], [8.882, 6.367, 21.631], [8.92, 8.118, 23.584], [3.635, 6.362, 21.631], [2.377, 9.868, 23.212], [3.633, 2.869, 21.636], [5.04, 4.61, 22.122], [2.948, 7.514, 12.858], [6.156, 6.36, 21.832], [2.717, 6.261, 19.62], [10.073, 8.212, 20.008], [10.067, 1.201, 10.973], [5.354, 3.688, 12.123], [9.99, 8.718, 15.304], [5.981, 0.532, 13.994], [1.996, 1.699, 11.945], [8.09, 0.552, 12.441], [4.006, 1.307, 13.664], [7.371, 4.493, 14.001], [3.346, 3.287, 12.908], [7.688, 4.911, 19.37], [2.381, 1.586, 19.56], [3.179, 1.554, 16.091], [4.26, 10.544, 17.729], [0.915, 6.416, 18.616], [9.145, 5.001, 12.827], [10.163, 4.412, 20.046], [8.006, 1.092, 16.733], [4.979, 4.705, 20.054], [9.655, 0.807, 14.385], [9.69, 1.88, 16.068], [3.166, 3.518, 14.99], [7.892, 7.941, 16.419], [2.701, 10.315, 12.877], [4.217, 9.239, 14.247], [4.186, 4.892, 16.302]]}, "run_times": ["melt and quench of 2 cells with the learned potential PET-MAD, 64 runs (168 atoms): 2,762 to 5,632 s each on 4 vCPUs (AMD EPYC, Intel Xeon).", "r²SCAN relaxation, 128 runs (168 atoms): 359 to 2,607 s each on 16 vCPUs (AMD EPYC, Intel Xeon).", "HSE06 single point, 4 runs (168 atoms): 468 to 1,078 s each on 16 vCPUs (AMD EPYC, Intel Xeon)."]}